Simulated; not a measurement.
{"formula": "Y3Ru2Cu", "space_group": "P4/mmm", "property": "plasma frequency and Fermi velocity", "method": {"name": "r²SCAN", "program": "The DFT code and BoltzTraP2 26.3.1", "known_error": "In our tests on 28 metals, its plasma frequencies missed the measured ones by 13% in the median and were mostly too high, most of all in the magnets Fe and FeSn, at 1.7 and 2.6 times the measured."}, "notes": ["BoltzTraP2 interpolated the bands from 424 irreducible k-points. The sums over the Fermi surface are at 300 K, without spin–orbit coupling. The plasma frequency is Drude's, unscreened. All electrons are taken to have one mean free path λ, which isn't calculated. Correlations that make electrons heavier are left out."], "values": {"plasma_frequency_eV": 4.61, "rms_fermi_velocity_1e5_m_per_s": 5.59, "resistivity_times_mean_free_path_1e-16_ohm_m2": 13.9, "lowest_plasma_frequency_eV": 4.07, "highest_plasma_frequency_eV": 5.54, "resistivity_times_mean_free_path_along_best_axis_1e-16_ohm_m2": 10.1, "resistivity_times_mean_free_path_along_worst_axis_1e-16_ohm_m2": 17.2}, "structure": {"cell": {"a": 3.398, "c": 10.407}, "sites": [["Y", "1a", 0, 0, 0], ["Y", "2g", 0, 0, 0.3237], ["Ru", "2h", 0.5, 0.5, 0.1683], ["Cu", "1d", 0.5, 0.5, 0.5]], "relaxed_in": "r²SCAN", "starting_structure": "a calculated one from the Open Quantum Materials Database"}, "ground_state": {"method": "r²SCAN", "program": "dft", "energy_above_hull_meV_per_atom": 7, "magnetic_order": "none"}, "notes_on_the_results": {"notes": ["The plasma frequency is 4.07 eV in the ab plane and 5.54 along c, with a root mean square of 4.61. On their own k-mesh, these sums have 0.52 states per eV and atom at the Fermi level.", "The resistivity times λ is 17.2 × 10⁻¹⁶ Ω m² in the ab plane and 10.1 along c, with a harmonic mean of 13.9."]}, "run_times": {"this_property": ["r²SCAN single point with band energies, 2 runs (6 atoms, 384 k-points): 11 s (bands at 72 k-points) and 14 s (bands at 180 k-points) on 4 vCPUs (AMD EPYC).", "r²SCAN single point with band energies, 3 runs (6 atoms, 384 k-points): from 7 s to 14 s (both of those: bands at 320 k-points) on 16 vCPUs (AMD EPYC), summing to 30 s.", "BoltzTraP2, band interpolation and Boltzmann transport, 3 runs (6 atoms, 4 bands): from 6 s (72 irreducible k-points) to 6 s (424 irreducible k-points) on 4 vCPUs (Intel Xeon), summing to 18 s.", "Together these used 11 vCPU-minutes."]}}